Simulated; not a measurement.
{"formula": "LaZr9O20", "space_group": "P1", "property": "orbital make-up of the electronic states", "method": {"name": "r²SCAN, with Löwdin's projections of the states", "program": "our DFT code", "known_error": "In our tests on 61 crystals, our DFT code and VASP agreed within 0.05 eV on a centre and 1 point on a share nine times in ten, but another choice of orbitals often changes a share by 10 to 60% of itself, and typically moves a centre by 0.1 eV, or by 0.3 for an early metal's d and 0.7 for a metal's p."}, "notes": ["Our DFT code projects the states on free atoms' orbitals, made orthogonal by Löwdin's method, and our own script averages over energy, so counts and shares are approximate.", "A shell's centre is the mean energy of the middle 80% of its filled states, over all its element's atoms, and its marks are the means around their 10% and 90% points. Its count includes its share of the bonds, so a formally empty shell has one too.", "What a shell has below the lowest energy that is counted, as in the 2s bands of N, O and F, is left out, so its count can be short.", "Energies are from the valence-band top, and states are counted down to −12 eV. A shell may have gaps between its marks, so its centre is a mean and needn't be a level. Weight in a distant band can pull a mark far out, and the centre too.", "The shares of the highest filled and the lowest empty state are means over any states that are degenerate with them. Those within 0.3 eV can differ, since a flatter band nearby can outweigh that state.", "The rest of the states lies in shells that aren't named, such as most elements' outer s, or in no orbital, as between the atoms. Most metals' empty p shells aren't projected on, so their neighbours' counts and shares take in part of that weight.", "The d shell of La is wide enough to take in part of the neighbours' states, so its weight in the filled states can be too high.", "The f shell of La is empty in the free atom, so its count is mixed in from other states, and its weight in the filled states depends much on the projection.", "The remaining notes are on the crystal's structure and ground state.", "Where the moments lie on non-metals, the gap in r²SCAN can be far narrower than a hybrid functional's.", "r²SCAN can choose the wrong magnetic order, or give one to a crystal that really has none."], "caution": "The crystal's structure or ground state is in some doubt; see the notes after the results.", "values": {"filled_shells": {"La 5d": {"electrons_per_atom": 1.2, "centre_eV": -2.78, "lower_mark_eV": -4.2, "upper_mark_eV": -0.9}, "La 4f": {"electrons_per_atom": 0.2, "centre_eV": -1.54, "lower_mark_eV": -3.4, "upper_mark_eV": -0.4}, "Zr 4d": {"electrons_per_atom": 1.7, "centre_eV": -3.18, "lower_mark_eV": -4.4, "upper_mark_eV": -1.2}, "O 2p": {"electrons_per_atom": 4.9, "centre_eV": -2.19, "lower_mark_eV": -4.1, "upper_mark_eV": -0.5}}, "shares_within_0.3_eV_of_the_valence_band_top_percent": {"O 2p": 94, "Zr 4d": 3, "the rest": 2}, "shares_within_0.3_eV_of_the_conduction_band_bottom_percent": {"O 2p": 90, "Zr 4d": 5, "La 5d": 2, "La 4f": 1, "the rest": 3}, "shares_of_the_highest_filled_state_percent": {"O 2p": 95, "Zr 4d": 3, "the rest": 2}, "shares_of_the_lowest_empty_state_percent": {"O 2p": 88, "Zr 4d": 5, "La 5d": 2, "La 4f": 1, "the rest": 4}, "other_spins_edge_below_the_valence_band_top_eV": 0.02, "other_spins_edge_above_the_conduction_band_bottom_eV": 3.11, "top_and_bottom_have_opposite_spins": false}, "structure": {"cell": {"a": 6.369, "b": 7.333, "c": 8.425, "alpha": 75.19, "beta": 77.26, "gamma": 71.09}, "sites": [["La", "1a", -0.0005, -0.0017, 0.0002], ["Zr", "1a", 0.1982, 0.3097, 0.6034], ["Zr", "1a", 0.2042, 0.8151, 0.6034], ["Zr", "1a", 0.3876, 0.1026, 0.2209], ["Zr", "1a", 0.4182, 0.6161, 0.2086], ["Zr", "1a", 0.5881, 0.9139, 0.8062], ["Zr", "1a", 0.6098, 0.4273, 0.7934], ["Zr", "1a", 0.794, 0.7022, 0.4175], ["Zr", "1a", 0.804, 0.2099, 0.4014], ["Zr", "1a", 0.9769, 0.5021, 0.0102], ["O", "1a", 0.0221, 0.2074, 0.1708], ["O", "1a", 0.133, 0.5645, 0.4226], ["O", "1a", 0.1518, 0.6472, 0.0929], ["O", "1a", 0.1806, 0.1349, 0.4433], ["O", "1a", 0.2421, 0.9838, 0.7498], ["O", "1a", 0.3171, 0.5166, 0.6894], ["O", "1a", 0.3432, 0.3542, 0.0059], ["O", "1a", 0.3996, 0.9186, 0.052], ["O", "1a", 0.4083, 0.7928, 0.3716], ["O", "1a", 0.5124, 0.3152, 0.283], ["O", "1a", 0.5332, 0.1593, 0.6024], ["O", "1a", 0.5982, 0.7265, 0.6439], ["O", "1a", 0.6222, 0.5825, 0.9652], ["O", "1a", 0.6679, 0.1326, 0.8807], ["O", "1a", 0.7227, 0.9593, 0.2451], ["O", "1a", 0.7698, 0.547, 0.2409], ["O", "1a", 0.8138, 0.3868, 0.5571], ["O", "1a", 0.9165, 0.9131, 0.5008], ["O", "1a", 0.9274, 0.7721, 0.8309], ["O", "1a", 0.9814, 0.3438, 0.8278]], "relaxed_in": "r²SCAN", "starting_structure": "a calculated one from the Alexandria database"}, "ground_state": {"method": "r²SCAN", "program": "our DFT code", "energy_above_hull_meV_per_atom": 80, "magnetic_order": "ferromagnetic", "kind_of_order_is_decided_in_this_method": false}, "notes_on_the_results": {"notes": ["The remaining notes are on the crystal's structure and ground state.", "Learned potentials relaxed some other structures of this formula and put them higher, and DFT didn't calculate them, so one may still be lower.", "The magnetic order is undecided, since the lowest states are too close to rank with confidence.", "The gap depends on the order: in r²SCAN and on the same k-points, another state, with opposed spins and no net moment, has a gap that is 0.07 eV wider."]}, "run_times": {"this_property": ["Our DFT code, r²SCAN single point with density of states (30 atoms, 60 k-points, 560-point k-mesh for the density of states, spin-polarised): 13 min on 16 vCPUs (AMD EPYC)."]}}